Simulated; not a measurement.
{"formula": "TiMoN2", "space_group": "P4/mmm", "property": "band gap", "method": {"name": "HSE06, without phonons or spin–orbit coupling", "program": "dft", "known_error": "In our tests HSE06 left no gap in two magnets that are measured to have one of about 1 eV or more."}, "notes": ["The calculation keeps the crystal's symmetry, so it could miss a gap that needs orbitals or charges to order, or atoms to pair.", "Spin–orbit coupling, which is left out, can open a gap in a partly filled 4d or 5d shell.", "An atomic sphere holds only a third to three quarters of a 4d or 5d ion's spin."], "caution": "The crystal's structure or ground state is in some doubt; see the notes after the results.", "values": {"band_gap_eV": 0.0, "sizes_of_the_largest_moments_within_atomic_spheres_μB": {"Mo": 1.07}}, "structure": {"cell": {"a": 3.03, "c": 4.3}, "sites": [["Ti", "1a", 0, 0, 0], ["Mo", "1d", 0.5, 0.5, 0.5], ["N", "1b", 0, 0, 0.5], ["N", "1c", 0.5, 0.5, 0]], "relaxed_in": "r²SCAN", "starting_structure": "an ordered model of a disordered alloy, made by putting other elements into a structure from the Materials Project or the Crystallography Open Database and relaxing it with the learned potential PET-OMat"}, "ground_state": {"method": "r²SCAN", "program": "dft", "energy_above_hull_meV_per_atom": 195, "band_gap_eV": 0.0, "magnetic_order": "antiferromagnetic"}, "notes_on_the_results": {"notes": ["The remaining notes are on the crystal's structure and ground state.", "Only some starts reach its moments, and DFT often gives such a metal moments that the real one lacks, so this one's may not be real."]}, "run_times": {"this_property": ["HSE06 single point with band energies, 2 runs (8 atoms, 250 k-points, bands at 6 k-points, spin-polarised): 2.3 to 4.9 min each on 16 vCPUs (AMD EPYC).", "PBEsol+U single point, 6 runs (8 atoms, 32 k-points, spin-polarised): 5 to 6 s each on 4 vCPUs (AMD EPYC), summing to 34 s.", "PBEsol+U search for the lowest filling of the orbitals (8 atoms, 32 k-points, spin-polarised, light settings): 28 s on 4 vCPUs (AMD EPYC).", "Together these used 2.0 vCPU-hours."]}}